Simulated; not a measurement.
{"formula": "NaLiNb2Se4", "space_group": "P-3m1", "property": "phonon spectrum", "method": {"name": "harmonic phonons by finite displacements in r²SCAN", "program": "The DFT code for the forces and phonopy 4.13 for the interpolation, with our own scripts for the force constants and sums", "known_error": "In our tests of r²SCAN on insulators without moments, the highest optical frequency at Γ, without any longitudinal shift, was typically 1.3% from the measured one (91 crystals) and the entropy at 298 K 1.2% (62), with nine in ten within about 6 and 4%, but one soft polar mode was 30% too low."}, "notes": ["The force constants are from frozen waves at 4 distinct wavevectors, on a superlattice that is at least 7 Å across.", "The LO–TO splitting is from Born charges and ε∞ found by perturbation theory with r²SCAN.", "The optical frequencies at Γ are without the shift of the longitudinal modes.", "On a superlattice under 10 Å across the displacements may be off by 5% or more, since it has few of the long waves on which they rest.", "The sums over the modes are given whether or not the crystal survives to each temperature, and leave out anharmonicity and thermal expansion.", "An instability between the calculated wavevectors could be missed, as could a weak one to a uniform strain.", "The Debye temperature is that of a Debye spectrum with the same mean frequency, and can lie far from the usual one, which rests on the sound waves.", "The dispersion's lines are in the reciprocal axes of the conventional cell, and run from Γ up to the wave that doubles the primitive cell. A point with * is interpolated, which is least sure for the lowest branches, and can make a real mode imaginary. At ζ = 0 the longitudinal modes have their shift for that direction. On a superlattice under 10 Å across, a low mode with * can be off by half or more, as one was in our test of HfVGe."], "structure": {"cell": {"a": 3.545, "c": 14.196}, "sites": [["Na", "1a", 0, 0, 0], ["Li", "1b", 0, 0, 0.5], ["Nb", "2c", 0, 0, 0.2623], ["Se", "2d", "1/3", "2/3", 0.1463], ["Se", "2d", "1/3", "2/3", 0.3785]], "relaxed_in": "r²SCAN", "starting_structure": "a calculated one from the Open Quantum Materials Database"}, "values": {"has_imaginary_modes": false, "highest_frequency_cm-1": 391, "optical_frequencies_at_gamma_cm-1": [44, 44, 72, 125, 125, 161, 161, 161, 161, 194, 225, 228, 228, 236, 262, 262, 265, 265, 307, 310, 360], "highest_longitudinal_frequency_at_gamma_cm-1": 391, "frequencies_at_zone_boundary_cm-1": {"A": [29, 29, 31, 31, 48, 50, 128, 128, 152, 152, 168, 168, 206, 218, 228, 228, 261, 262, 262, 265, 265, 308, 311, 391], "M": [97, 106, 128, 129, 133, 144, 148, 159, 173, 178, 178, 183, 202, 208, 216, 238, 251, 251, 255, 258, 258, 264, 282, 295], "L": [99, 104, 127, 131, 138, 140, 145, 163, 169, 175, 181, 188, 196, 211, 217, 238, 251, 252, 255, 256, 258, 265, 282, 295]}, "dispersion_cm-1": {"(ζ, 0, 0)": {"ζ = 0": [0, 0, 0, 44, 44, 72, 125, 126, 161, 161, 161, 163, 194, 225, 228, 234, 236, 262, 262, 265, 266, 307, 310, 360], "ζ = 1/8*": [36, 41, 57, 59, 67, 70, 128, 142, 160, 162, 164, 170, 189, 217, 225, 229, 247, 261, 261, 264, 269, 300, 303, 316], "ζ = 1/4*": [67, 80, 83, 85, 99, 109, 134, 156, 166, 168, 170, 180, 195, 206, 211, 233, 256, 259, 259, 262, 272, 281, 288, 289], "ζ = 3/8*": [89, 99, 111, 118, 125, 137, 141, 157, 171, 176, 184, 187, 191, 208, 212, 237, 252, 256, 257, 259, 264, 269, 282, 291], "ζ = 1/2": [97, 106, 128, 129, 133, 144, 148, 159, 173, 178, 178, 183, 202, 208, 216, 238, 251, 251, 255, 258, 258, 264, 282, 295]}, "(ζ, ζ, 0)": {"ζ = 0": [0, 0, 0, 44, 44, 72, 125, 126, 161, 161, 161, 163, 194, 225, 228, 234, 236, 262, 262, 265, 266, 307, 310, 360], "ζ = 1/6*": [82, 90, 94, 95, 105, 118, 140, 155, 168, 173, 174, 182, 199, 204, 205, 237, 253, 254, 263, 263, 272, 276, 285, 286], "ζ = 1/4*": [118, 120, 121, 126, 133, 138, 154, 160, 177, 178, 181, 188, 189, 204, 210, 243, 248, 252, 259, 260, 263, 264, 281, 286], "ζ = 1/3*": [124, 138, 140, 140, 142, 142, 163, 163, 164, 179, 179, 190, 195, 195, 209, 246, 246, 255, 255, 255, 260, 271, 271, 289], "ζ = 1/2": [97, 106, 128, 129, 133, 144, 148, 159, 173, 178, 178, 183, 202, 208, 216, 238, 251, 251, 255, 258, 258, 264, 282, 295]}, "(0, 0, ζ)": {"ζ = 0": [0, 0, 0, 44, 44, 72, 125, 125, 161, 161, 161, 161, 199, 225, 228, 228, 259, 262, 262, 265, 265, 309, 310, 391], "ζ = 1/8*": [8, 8, 13, 43, 43, 71, 125, 125, 158, 158, 164, 164, 200, 224, 228, 228, 259, 262, 262, 265, 265, 309, 310, 391], "ζ = 1/4*": [16, 16, 26, 40, 40, 66, 126, 126, 155, 155, 166, 166, 202, 222, 228, 228, 260, 262, 262, 265, 265, 309, 310, 391], "ζ = 3/8*": [23, 23, 35, 35, 38, 59, 128, 128, 152, 152, 167, 167, 205, 219, 228, 228, 260, 262, 262, 265, 265, 308, 310, 391], "ζ = 1/2": [29, 29, 31, 31, 48, 50, 128, 128, 152, 152, 168, 168, 206, 218, 228, 228, 261, 262, 262, 265, 265, 308, 311, 391]}}, "density_of_states": {"bin_width_cm-1": 20, "percent_of_modes": [0, 0, 1, 3, 4, 6, 10, 7, 13, 9, 8, 3, 14, 11, 8, 1, 0, 0, 0, 0]}, "mean_frequency_cm-1": 193, "mean_frequency_by_element_cm-1": {"Na": 173, "Li": 260, "Nb": 206, "Se": 175}, "debye_temperature_of_the_mean_frequency_K": 370, "widest_gap_cm-1": 0, "zero_point_energy_meV_per_atom": 35.9, "vibrational_free_energy_meV_per_atom": {"50 K": 36, "100 K": 33, "200 K": 18, "298 K": -8, "600 K": -130, "1000 K": -350}, "vibrational_entropy_J_per_K_mol_atoms": {"50 K": 2.0, "100 K": 8.4, "200 K": 20.7, "298 K": 29.6, "600 K": 46.3, "1000 K": 58.9}, "isochoric_heat_capacity_J_per_K_mol_atoms": {"50 K": 4.9, "100 K": 13.8, "200 K": 21.0, "298 K": 23.1, "600 K": 24.5, "1000 K": 24.8}, "isochoric_specific_heat_at_298_K_J_per_g_K": 0.347, "mean_on_site_force_constant_N_per_m": {"Na": 42, "Li": 28, "Nb": 264, "Se": 158}, "rms_displacement_along_one_axis_at_298_K_Å": {"Na": 0.116, "Li": 0.14, "Nb": 0.068, "Se": 0.076}, "rms_displacement_along_one_axis_at_0_K_Å": {"Na": 0.067, "Li": 0.098, "Nb": 0.034, "Se": 0.038}, "rms_displacement_by_axis_at_298_K_Å": {"Na": {"c": 0.108, "perpendicular to c": 0.12}, "Li": {"c": 0.133, "perpendicular to c": 0.143}, "Nb": {"c": 0.065, "perpendicular to c": 0.07}, "Se": {"c": 0.072, "perpendicular to c": 0.077}}}, "ground_state": {"method": "r²SCAN", "program": "dft", "energy_above_hull_meV_per_atom": 1, "magnetic_order": "none"}, "notes_on_the_results": {"notes": ["The zone's boundary is listed only where a wave doubles the cell. The softest mode there has 61% of its kinetic energy on Se and 37% on Nb, and moves the atoms mostly perpendicular to c.", "The spectrum has no gap wider than 6 cm⁻¹.", "The remaining notes are on the crystal's structure and ground state.", "At its size, the gap in r²SCAN is typically 20 to 40% too narrow, by our tests, and can be under half the real one."]}, "run_times": {"this_property": ["r²SCAN single point (8 atoms, 576 k-points): 29 s on 4 vCPUs (Intel Xeon).", "r²SCAN single point, 32 runs: from 13 s (8 atoms, 576 k-points) to 84 s (16 atoms, 288 k-points) on 16 vCPUs, summing to 25 min.", "r²SCAN DFPT permittivity and Born charges with their ground state (8 atoms, 225 k-points, further k-points of its own for the field's response): 30 s on 16 vCPUs (Intel Xeon).", "phonopy, phonon spectrum and thermal properties from given force constants (8 atoms): 2 s on 4 vCPUs (AMD EPYC).", "phonopy, phonon density of states from given force constants (8 atoms): 2 s on 4 vCPUs (AMD EPYC).", "phonopy, phonon dispersion from given force constants (8 atoms): 2 s on 4 vCPUs (AMD EPYC).", "Together these used 6.7 vCPU-hours."]}}